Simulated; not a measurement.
{"formula": "Ba2CuFe2F14", "space_group": "C2/c", "property": "effective masses", "method": {"name": "r²SCAN+U without spin–orbit coupling or phonons, as the bare bands' conductivity masses, averaged over each edge's carriers at 300 K", "program": "The DFT code and BoltzTraP2 26.3.1", "known_error": "Our tests don't cover masses that fail their checks, or that are from a gap under 0.1 eV."}, "notes": ["Carrier masses, by BoltzTraP2 on the DFT code's bands in r²SCAN+U without spin–orbit coupling, whose gap is 0.06 eV. They are averaged over the carriers in all of a band edge's valleys at 300 K, with one relaxation time. Below, k is in the reciprocal axes of the conventional cell. The figures in these notes are only a guide, and aren't given as values.", "Values are capped at 50 mₑ. A heavier mass is only rough, and the interpolation's noise can make it far too light.", "These masses can depend strongly on the U, and with the same U two codes differed by a quarter in one of our tests. Real carriers in such a crystal may hop as small polarons, which are left out.", "The remaining notes are on the crystal's structure and ground state.", "r²SCAN+U can choose the wrong magnetic order, or give one to a crystal that really has none."], "caution": "Some of these results are doubtful; see the notes after them.", "values": {"electron_mass_mₑ": null, "hole_mass_mₑ": null}, "structure": {"cell": {"a": 13.963, "b": 5.136, "c": 15.175, "beta": 93.84}, "sites": [["Ba", "8f", 0.181, 0.4916, 0.1245], ["Cu", "4a", 0, 0, 0], ["Fe", "8f", 0.1176, 0.5062, 0.3749], ["F", "8f", 0.0052, 0.4662, 0.667], ["F", "8f", 0.0771, 0.0396, 0.1037], ["F", "8f", 0.0693, 0.3105, 0.4795], ["F", "8f", 0.1, 0.1906, 0.9443], ["F", "8f", 0.1446, 0.2126, 0.315], ["F", "8f", 0.1814, 0.2998, 0.7884], ["F", "8f", 0.2352, 0.5182, 0.9414]], "relaxed_in": "r²SCAN+U (U = 2.5 eV on Fe)", "starting_structure": "a calculated one from the Alexandria database"}, "ground_state": {"method": "r²SCAN+U", "program": "dft", "energy_above_hull_meV_per_atom": 45, "magnetic_order": "ferrimagnetic", "kind_of_order_is_decided_in_this_method": false}, "notes_on_the_results": {"notes": ["Electrons, whose edge lies at the zone-boundary point k = (0.5, 0.5, 0): 21.5 mₑ along b, 29.5 along a and 1200 normal to the ab plane, with a harmonic mean of 37.0. Their density-of-states mass, that of one band with both spins which would hold as many carriers as all their valleys do, is 12.3 mₑ. At the edge's own wavevector, the next band of its spin lies 0.03 eV higher. Among the states within 0.1 eV of the edge, that vertical distance falls to zero. The other spin's edge lies about 2.83 eV higher.", "Holes, whose edge lies at Γ: 4.48 mₑ along a, 16.2 along b and 530 normal to the ab plane, with a harmonic mean of 10.5. Their density-of-states mass, that of one band with both spins which would hold as many carriers as all their valleys do, is 9.79 mₑ. At the edge's own wavevector, the next band of its spin lies 0.01 eV lower. Among the states within 0.1 eV of the edge, that vertical distance falls to zero. The other spin's edge lies about 0.44 eV lower.", "With a gap under 0.1 eV the masses are unsure, since a slight error in the levels could close it, or change a light mass greatly.", "The remaining notes are on the crystal's structure and ground state.", "The magnetic order is undecided, since the lowest states are too close to rank with confidence.", "The crystal has moments on Cu, which has no U, and in our tests on such compounds so narrow a gap in r²SCAN+U was typically a seventh of HSE06's."]}, "run_times": {"this_property": ["r²SCAN+U single point with band energies, 8 runs (38 atoms, 180 k-points, spin-polarised): from 28 s (bands at 1 k-point) to 5.5 min (bands at 178 k-points) on 16 vCPUs, summing to 26 min.", "BoltzTraP2, band interpolation and Boltzmann transport (38 atoms, 6 bands, 228 irreducible k-points): 4 s on 4 vCPUs (Intel Xeon).", "Together these used 7.1 vCPU-hours."]}}